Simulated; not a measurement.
{"formula": "HfZrO4", "space_group": "P2_1", "property": "a dopant's or impurity's charge states, levels and formation energy", "of": {"defect": "S on O's site", "site": ["O", "2a", 0.428, 0.1385, 0.3663]}, "series": ["Guests on O's site in HfZrO4 (P2_1)", "S on O's site in different crystals"], "results": {"r²SCAN": {"method": {"name": "r²SCAN supercell at one k-point, searched from several starting structures in PBEsol, corrected for its size, and set against HSE06's band edges, with the energies of the states that are stable or nearly so from a larger supercell of 192 atoms", "program": "VASP 6.6.1 for the supercells and the alignment of the band edges, and our DFT code for the host's permittivities, gap in HSE06 and competing phases, with our own scripts for the search, the relaxations and the size correction", "known_error": "As it's run here, against 16 measured levels of s and p elements on a site (12 in Si or Ge), this method was 0.09 eV off on average, or 7% of the gap (34% at worst), where guessing mid-gap is 31% off. That passed our mark. It gave no value for 2 more. The tests of the method as it's run here weren't blind: the calculation, and our rules for which values count, were refined after results on those cases had been seen, though nothing was fitted to them. Formation energies were checked only for 8 interstitial 3d metals in Si, and were 0.43 eV (16%) from measured ones on average, and mostly too low.", "formation_energies": "They are VASP's, all lowered by 0.12 eV, which is our DFT code's difference from it on single points at a charge of 0, each with its own elements. That is because VASP's PAW files here are lighter. At a charge of +6 the shifted energy still lies about 0.11 eV above our DFT code's."}, "values": {"host_band_gap_in_HSE06_eV": 5.71, "stable_charges": [6, 2, 0], "further_charges_may_be_stable": true, "transition_levels": [{"charges": "+6/+2", "above_valence_band_eV": 1.42, "below_conduction_band_eV": 4.29}, {"charges": "+2/0", "above_valence_band_eV": 1.84, "below_conduction_band_eV": 3.87}], "formation_energy_with_fermi_level_at_valence_band_top_eV": {"+6": -7.06, "+4": -4.05, "+3": -2.07, "+2": -1.39, "+1": 0.76, "0": 2.29}, "formation_energy_with_fermi_level_in_mid_gap_eV": 2.29, "growth_for_these_energies": {"favours_the_defect": "most", "chemical_potentials_from_elements_at_0_K_eV": {"S": -0.11, "O": -2.95}, "in_equilibrium_with": ["the phases into which the crystal would decompose, in its place", "solid ZrOS from the Materials Project", "solid ZrO₂ from the Materials Project"]}, "capture_of_a_carrier": {"charge_before": 2, "captures": "electron", "zero_phonon_line_eV": 3.55, "relaxation_energy_eV": 2.6, "mean_phonon_energy_meV": 42, "huang_rhys_factor": 62.1, "classical_barrier_to_nonradiative_capture_eV": 0.09, "emission_peak_if_radiative_eV": 0.96, "emission_width_at_300_K_eV": 0.95}}, "bader_charges": {"method": "Bader's partition of r²SCAN's density in our DFT code, on VASP's structures and spins, in units of e. They are usually much smaller than formal charges.", "by_the_cell's_charge": {"+6": {"guest": 2.49, "atom_that_it_replaces": -1.34, "nearest_neighbours": [{"element": "O", "count": 3, "mean_charge": -1.37, "in_the_perfect_crystal": -1.36}]}, "+2": {"guest": -0.11, "atom_that_it_replaces": -1.34, "nearest_neighbours": [{"element": "O", "count": 1, "mean_charge": -1.2, "in_the_perfect_crystal": -1.36}]}, "0": {"guest": -1.13, "atom_that_it_replaces": -1.34, "nearest_neighbours": [{"element": "Hf", "count": 1, "mean_charge": 2.65, "in_the_perfect_crystal": 2.74}, {"element": "Zr", "count": 2, "mean_charge": 2.59, "in_the_perfect_crystal": 2.69}, {"element": "O", "count": 5, "mean_charge": -1.35, "in_the_perfect_crystal": -1.36}]}}}, "second_code": {"method": "Our DFT code repeated the stable states in r²SCAN as single points on VASP's structures and spins, with its own PAW files and its own energies of the elements. It then searched each for a lower electronic state, with the spin free and the atoms held. The structures, the band edges, any change in a larger supercell and any hydrogen-like estimate are taken from the first calculation, so those aren't checked.", "levels_above_valence_band": {"(+6/+2)": {"VASP_eV": 1.42, "dft_eV": 1.45, "difference_as_percent_of_the_gap": 0.5}, "(+2/0)": {"VASP_eV": 1.84, "dft_eV": 1.84, "difference_as_percent_of_the_gap": 0.1}}, "formation_energy_from_the_elements_in_mid_gap": {"VASP_eV": 5.25, "dft_eV": 5.12, "difference_as_percent": -2.4}, "search_by_charge": {"+6": "It found no state more than 0.05 eV lower.", "+2": "It found no state more than 0.05 eV lower.", "0": "It found no state more than 0.05 eV lower."}}, "g0w0": {"method": "Our DFT code ran G₀W₀ from r²SCAN, without spin–orbit coupling, on the host's own cell, with a k-mesh of 3×3×3, and on the defect's closed shells, with the supercell's 96 sites and one k-point. A closed shell's quasiparticle gives the level with the atoms held, and our own code corrects that for the cell's size, taking its charge as a point. VASP's energy of the relaxation that follows is added where an electron leaves, and subtracted where one arrives. A level that takes several electrons at once is the mean of its steps. These levels weren't converged in the cell's size or checked against measurements, and a d or f level can depend strongly on the functional from which G₀W₀ starts.", "host's_gap_eV": 6.01, "levels": {"(+2/0)": {"r²SCAN's_level_as_percent_of_HSE06's_gap": 32, "G₀W₀'s_level_above_its_valence_band_eV": 1.92, "as_percent_of_its_gap": 32, "steps": [{"from_charge": 2, "to_charge": 1, "G₀W₀'s_level_with_the_atoms_held_eV": 4.91, "r²SCAN's_relaxation_energy_eV": 2.6, "change_in_a_larger_supercell_eV": 0.07}, {"from_charge": 0, "to_charge": 1, "G₀W₀'s_level_with_the_atoms_held_eV": 0.71, "r²SCAN's_relaxation_energy_eV": 0.75, "change_in_a_larger_supercell_eV": 0.01}]}}}}, "HSE06": {"method": {"name": "HSE06 supercell at one k-point, with the atoms relaxed from where r²SCAN left them after a search in PBEsol, and corrected for its size, with r²SCAN's changes of energy in a larger supercell of 192 atoms", "program": "Our DFT code, after the semilocal runs in VASP 6.6.1, with our own scripts for the search, the relaxations and the size correction", "known_error": "As it's run here, against 18 measured levels of s and p elements on a site (13 in Si or Ge), this method was 0.08 eV off on average, or 9% of the gap (36% at worst), and mostly too high, where guessing mid-gap is 32% off. That passed our mark. The tests of the method as it's run here weren't blind: the calculation, and our rules for which values count, were refined after results on those cases had been seen, though nothing was fitted to them."}, "values": {"host_band_gap_eV": 5.74, "stable_charges": [6, 2, 0, -1, -2], "further_charges_may_be_stable": true, "transition_levels": [{"charges": "+6/+2", "below_conduction_band_eV": 4.18}, {"charges": "+2/0", "above_valence_band_eV": 1.96, "below_conduction_band_eV": 3.78}, {"charges": "0/-1", "above_valence_band_eV": 5.35, "below_conduction_band_eV": 0.38}, {"charges": "-1/-2", "above_valence_band_eV": 5.43, "below_conduction_band_eV": 0.31}], "capture_of_a_carrier": {"charge_before": -1, "captures": "hole", "zero_phonon_line_eV": 5.35, "relaxation_energy_eV": 0.69, "mean_phonon_energy_meV": 69, "huang_rhys_factor": 9.9, "classical_barrier_to_nonradiative_capture_eV": 7.9, "emission_peak_if_radiative_eV": 4.66, "emission_width_at_300_K_eV": 0.55}}}, "DD-RSH-CAM": {"method": {"name": "DD-RSH-CAM supercell at one k-point, with the atoms relaxed from where r²SCAN left them after a search in PBEsol, and corrected for its size, with r²SCAN's changes of energy in a larger supercell of 192 atoms", "program": "Our DFT code, after the semilocal runs in VASP 6.6.1, with our own scripts for the search, the relaxations and the size correction", "known_error": "As it's run here, against 16 measured levels of s and p elements on a site (13 in Si or Ge), this method was 0.10 eV off on average, or 10% of the gap (42% at worst), and mostly too high, where guessing mid-gap is 31% off. That passed our mark. It gave no value for 2 more. The tests of the method as it's run here weren't blind: the calculation, and our rules for which values count, were refined after results on those cases had been seen, though nothing was fitted to them."}, "values": {"host_band_gap_eV": 6.72, "stable_charges": [6, 2, 0, -1, -2], "further_charges_may_be_stable": true, "transition_levels": [{"charges": "+6/+2", "above_valence_band_eV": 2.27, "below_conduction_band_eV": 4.45}, {"charges": "+2/0", "above_valence_band_eV": 2.63, "below_conduction_band_eV": 4.09}, {"charges": "0/-1", "above_valence_band_eV": 6.03, "below_conduction_band_eV": 0.69}, {"charges": "-1/-2", "above_valence_band_eV": 6.07, "below_conduction_band_eV": 0.65}], "capture_of_a_carrier": {"charge_before": -1, "captures": "hole", "zero_phonon_line_eV": 6.03, "relaxation_energy_eV": 0.7, "mean_phonon_energy_meV": 70, "huang_rhys_factor": 9.9, "classical_barrier_to_nonradiative_capture_eV": 10.24, "emission_peak_if_radiative_eV": 5.34, "emission_width_at_300_K_eV": 0.56}}}}, "formation_energy_from_the_elements_in_mid_gap": {"about": "The guest comes from its element at 0 K, and any atom that it replaces returns to its own, so no compound limits their chemical potentials. The Fermi level is in the middle of HSE06's gap, and each method has its own lowest charge there. The elements have r²SCAN's structures and magnetic orders in each method, but for weak moments and moves worth under 0.05 eV, and any change that r²SCAN found in a larger supercell is added in each. Unless it's noted otherwise, the r²SCAN and rev-vdW-DF2 values are VASP's, shifted by our DFT code's difference from it on single points in r²SCAN. The HSE06 value comes from the same code and supercells as its levels, with no dispersion forces. The rev-vdW-DF2 value comes from single points in VASP on r²SCAN's structures and spins, at each charge within 0.5 eV of the lowest in r²SCAN. HSE06's and rev-vdW-DF2's formation energies haven't been checked against measurements.", "r²SCAN": {"program": "VASP, shifted towards our DFT code", "charge": 0, "energy_eV": 5.12}, "HSE06": {"program": "our DFT code", "charge": 0, "energy_eV": 4.96, "by_charge_with_fermi_level_at_valence_band_top_eV": {"+6": -5.17, "+2": 1.05, "0": 4.96, "−1": 10.32, "−2": 15.74}}, "rev-vdW-DF2": {"program": "VASP, shifted towards our DFT code", "charge": 0, "energy_eV": 4.97}, "agreement": {"on_the_sign": "they agree", "spread_eV": 0.16, "spread_as_percent_of_the_mean_size": 3}}, "explaining_quantities": {"about": "These are for the first supercell, and the charges that came out stable, except those whose energy is only an estimate. Each functional relaxes from the last one's structure, and stops once it's predicted to gain under 8 meV more (16 in r²SCAN, after its first step), so distances may be a few hundredths of an Å off its own minimum, or still the last one's. One k-point can split bonds that should be equal, by as much as 6% for a soft centre in a narrow gap, and so a splitting of that size doesn't show a real distortion. A guest's move off its site may be false too. Orbitals are Kohn–Sham ones at the supercell's one k-point, which misses the band edges, and count from that functional's own valence-band top with no correction for the cell's charge, so they aren't transition levels. The nearest atoms needn't all be bonded.", "host_band_edges_on_r²SCAN's_structure_with_the_mean_potentials_aligned": {"r²SCAN": {"valence_band_top_eV": 0.0, "conduction_band_bottom_eV": 4.57}, "HSE06": {"valence_band_top_eV": -0.73, "conduction_band_bottom_eV": 4.98}}, "host_static_permittivity_in_r²SCAN_principal_values": [20.5, 24.6, 25.8], "r²SCAN": {"moments_and_shares": "within VASP's atomic spheres", "nearest_atoms_of_the_replaced_atom_Å": {"Zr": [2.04, 2.15], "Hf": [2.13], "O": [2.53]}, "by_charge": {"+6": {"nearest_atoms_Å": {"O": [1.57, 2.31]}, "guest_off_its_site_Å": 1.41, "largest_move_of_a_host_atom_Å": 2.29, "the_cell's_moment_μB": 0, "highest_filled_orbital": {"eV": -0.09, "percent_on_the_guest": 0}, "lowest_empty_orbital": {"eV": 4.24, "percent_on_the_guest": 9}}, "+2": {"no_atom_moved_in_this_functional": true, "nearest_atoms_Å": {"O": [1.71], "Zr": [2.41, 2.54], "Hf": [2.44]}, "guest_off_its_site_Å": 0.27, "largest_move_of_a_host_atom_Å": 0.8, "the_cell's_moment_μB": 0, "highest_filled_orbital": {"eV": 0.03, "percent_on_the_guest": 21}, "lowest_empty_orbital": {"eV": 3.66, "percent_on_the_guest": 26}}, "0": {"no_atom_moved_in_this_functional": true, "nearest_atoms_Å": {"Zr": [2.36, 2.51, 2.91], "Hf": [2.41], "O": [2.6, 2.71, 2.72, 2.8, 2.82, 2.91]}, "guest_off_its_site_Å": 0.45, "largest_move_of_a_host_atom_Å": 0.34, "the_cell's_moment_μB": 0, "highest_filled_orbital": {"eV": 0.66, "percent_on_the_guest": 40}, "lowest_empty_orbital": {"eV": 4.49, "percent_on_the_guest": 0}}}}, "HSE06": {"moments_and_shares": "Hirshfeld's and Voronoi's, in our DFT code", "nearest_atoms_of_the_replaced_atom_Å": {"Zr": [2.04, 2.15], "Hf": [2.14], "O": [2.53]}, "by_charge": {"+6": {"nearest_atoms_Å": {"O": [1.57, 2.33]}, "guest_off_its_site_Å": 1.41, "largest_move_of_a_host_atom_Å": 2.28, "the_cell's_moment_μB": 0, "highest_filled_orbital": {"eV": -0.11, "percent_on_the_guest": 0}, "lowest_empty_orbital": {"eV": 5.46, "percent_on_the_guest": 8}}, "+2": {"nearest_atoms_Å": {"O": [1.67], "Zr": [2.41, 2.54], "Hf": [2.44]}, "guest_off_its_site_Å": 0.28, "largest_move_of_a_host_atom_Å": 0.83, "the_cell's_moment_μB": 0, "highest_filled_orbital": {"eV": 0.18, "percent_on_the_guest": 34}, "lowest_empty_orbital": {"eV": 5.03, "percent_on_the_guest": 30}}, "0": {"nearest_atoms_Å": {"Zr": [2.38, 2.5, 2.94], "Hf": [2.39], "O": [2.59, 2.72, 2.72, 2.81, 2.83, 2.91]}, "guest_off_its_site_Å": 0.44, "largest_move_of_a_host_atom_Å": 0.35, "the_cell's_moment_μB": 0, "highest_filled_orbital": {"eV": 0.91, "percent_on_the_guest": 51}, "lowest_empty_orbital": {"eV": 5.68, "percent_on_the_guest": 2}}, "-1": {"nearest_atoms_Å": {"Zr": [2.35, 2.49], "Hf": [2.4], "O": [2.62, 2.73, 2.75, 2.83, 2.86]}, "guest_off_its_site_Å": 0.41, "largest_move_of_a_host_atom_Å": 0.37, "the_cell's_moment_μB": 1, "moment_on_the_guest_μB": 0.03, "highest_filled_orbital": {"eV": 4.75, "percent_on_the_guest": 4}, "lowest_empty_orbital": {"eV": 5.73, "percent_on_the_guest": 0}}, "-2": {"nearest_atoms_Å": {"Zr": [2.38, 2.48], "Hf": [2.4], "O": [2.65, 2.68, 2.82, 2.82, 2.91, 2.93]}, "guest_off_its_site_Å": 0.32, "largest_move_of_a_host_atom_Å": 0.49, "the_cell's_moment_μB": 0, "highest_filled_orbital": {"eV": 4.49, "percent_on_the_guest": 1}, "lowest_empty_orbital": {"eV": 5.72, "percent_on_the_guest": 1}}}}, "DD-RSH-CAM": {"moments_and_shares": "Hirshfeld's and Voronoi's, in our DFT code", "nearest_atoms_of_the_replaced_atom_Å": {"Zr": [2.03, 2.13], "Hf": [2.15], "O": [2.52]}, "by_charge": {"+6": {"nearest_atoms_Å": {"O": [1.54, 1.54, 2.37]}, "guest_off_its_site_Å": 1.44, "largest_move_of_a_host_atom_Å": 2.24, "the_cell's_moment_μB": 0, "highest_filled_orbital": {"eV": -0.1, "percent_on_the_guest": 6}, "lowest_empty_orbital": {"eV": 6.49, "percent_on_the_guest": 4}}, "+2": {"nearest_atoms_Å": {"O": [1.66], "Zr": [2.43, 2.53], "Hf": [2.46]}, "guest_off_its_site_Å": 0.25, "largest_move_of_a_host_atom_Å": 0.86, "the_cell's_moment_μB": 0, "highest_filled_orbital": {"eV": 0.38, "percent_on_the_guest": 41}, "lowest_empty_orbital": {"eV": 6.09, "percent_on_the_guest": 27}}, "0": {"nearest_atoms_Å": {"Zr": [2.36, 2.49], "Hf": [2.41], "O": [2.6, 2.71, 2.73, 2.81, 2.83, 2.94]}, "guest_off_its_site_Å": 0.44, "largest_move_of_a_host_atom_Å": 0.36, "the_cell's_moment_μB": 0, "highest_filled_orbital": {"eV": 1.08, "percent_on_the_guest": 54}, "lowest_empty_orbital": {"eV": 6.67, "percent_on_the_guest": 2}}, "-1": {"nearest_atoms_Å": {"Zr": [2.36, 2.47], "Hf": [2.41], "O": [2.61, 2.73, 2.75, 2.82, 2.87]}, "guest_off_its_site_Å": 0.41, "largest_move_of_a_host_atom_Å": 0.37, "the_cell's_moment_μB": 1, "moment_on_the_guest_μB": 0.03, "highest_filled_orbital": {"eV": 5.13, "percent_on_the_guest": 4}, "lowest_empty_orbital": {"eV": 6.72, "percent_on_the_guest": 0}}, "-2": {"nearest_atoms_Å": {"Zr": [2.37, 2.47], "Hf": [2.4], "O": [2.66, 2.68, 2.82, 2.85, 2.92, 2.94]}, "guest_off_its_site_Å": 0.31, "largest_move_of_a_host_atom_Å": 0.51, "the_cell's_moment_μB": 0, "highest_filled_orbital": {"eV": 4.84, "percent_on_the_guest": 2}, "lowest_empty_orbital": {"eV": 6.71, "percent_on_the_guest": 1}}}}}, "structure": {"host": {"relaxed_in": "r²SCAN", "relaxed_by": "our DFT code", "cell": {"a": 5.051, "b": 5.078, "c": 5.266, "beta": 90.03}, "sites": [["Hf", "2a", 0.2324, 0, 0.032], ["Zr", "2a", 0.234, 0.501, 0.4687], ["O", "2a", 0.0368, 0.2497, 0.7328], ["O", "2a", 0.0386, 0.7501, 0.7708], ["O", "2a", 0.428, 0.1385, 0.3663], ["O", "2a", 0.4337, 0.6431, 0.1328]], "starting_structure": "an ordered model of a disordered alloy, made by putting other elements into a structure from the Materials Project or the Crystallography Open Database and relaxing it with the learned potential PET-OMat"}, "defect_in_r²SCAN": {"supercell_vectors_Å": [[-0.005, 0.0, 10.532], [10.099, 0.0, 5.265], [-0.002, 10.155, 5.266]], "the_16_nearest_atoms_from_the_guest_by_charge_Å": {"+6": [["O", -0.87, 1.12, 0.64], ["O", 0.96, 0.86, -0.88], ["O", -1.03, -0.44, -1.1], ["O", -1.04, -1.22, 1.66], ["O", 1.61, 0.72, 1.89], ["O", 1.15, -1.83, -1.63], ["Zr", -2.71, -0.34, 0.34], ["O", 1.92, -1.8, 0.92], ["Zr", 0.26, 2.86, -0.1], ["Hf", 0.42, -0.36, -2.88], ["Zr", 0.41, -2.9, 0.17], ["Zr", 2.96, -0.04, 0.37], ["Hf", 0.2, -0.2, 3.12], ["O", 1.9, 3.28, 0.86], ["O", -3.25, 0.67, 2.03], ["O", 1.93, 0.81, -3.29]], "+2": [["O", 0.29, 0.14, -1.68], ["Zr", 1.91, -0.79, 1.24], ["Hf", -1.56, -0.83, -1.68], ["Zr", -1.27, 2.06, 0.76], ["O", 2.58, 0.59, -0.49], ["O", -2.6, 0.62, -0.51], ["O", 0.56, 0.01, 2.72], ["O", -0.26, -2.59, -1.11], ["O", -0.16, 2.68, -0.97], ["O", -2.11, 0.61, 2.1], ["Hf", 1.55, 1.94, -1.82], ["O", 0.62, -2.56, 1.6], ["O", 0.49, 2.6, 1.65], ["O", 2.54, -2.0, -0.34], ["O", -2.63, -1.97, -0.36], ["Zr", -1.12, -3.21, 0.71]], "0": [["Zr", 2.2, -0.44, 0.74], ["Hf", -0.92, -0.38, -2.19], ["Zr", -0.87, 2.33, 0.33], ["O", -2.2, 0.96, -1.01], ["O", 1.0, 0.32, 2.5], ["O", -1.83, 0.99, 1.75], ["O", 0.14, -2.29, -1.6], ["O", 1.05, -2.35, 1.16], ["Zr", -0.75, -2.8, 0.25], ["O", -2.25, -1.62, -0.87], ["O", 0.83, 0.36, -2.87], ["O", -1.77, -1.6, 1.88], ["O", 2.86, 0.89, -0.93], ["Zr", -3.1, -0.33, 0.62], ["O", 0.89, 2.86, 1.19], ["O", 0.19, 2.9, -1.45]]}}}, "notes": {"on all the methods": ["Charges from +6 to −2 were calculated, in a supercell of 96 atoms whose images lie 10.5 Å apart. There, at one mean-value k-point, away from Γ, VASP relaxed 265 defect structures with PBEsol, and then, with r²SCAN, the best at each charge that the defect held. A relaxation stops, often at its first step in the second functional, once it is predicted to gain under 4 meV more in the first or 8 meV in the second (16 after its first step), and that gain is counted. One that runs out of steps may have up to 50 meV left. The size correction (after Kumagai and Oba) uses a static permittivity of 20 to 26 by axis. Of the structures in PBEsol, 60 began from random distortions on the reported site, at charges of +6, +4, +2, +1, 0, −1 and −2. Where PBEsol left other forms near the best there, the lowest few were relaxed in r²SCAN too. Last, 13 in PBEsol began from the best structure of a nearby charge. That stage found no clearly lower state that is counted. Since the first supercell's size can decide between close structures, one more of them, at a charge of +6, was relaxed in r²SCAN in a larger one too. No clearly lower state came of that. Each of three sites of O had its own search through the charges. The numbers here are for the site O3, on which the defect costs least in r²SCAN, to within 0.1 eV, in mid-gap. Of the four sites that O has, only three were calculated.", "The levels on the other sites are only for information, and are from r²SCAN's energies in the first supercell, counted from HSE06's valence-band top. On O1 it costs 0.65 eV more in mid-gap, and has (+6/0) at 1.96 eV; (0/−1) at 4.99 eV; (−1/−2) at 5.03 eV. On O2 it costs 0.66 eV more in mid-gap, and has (+6/+4) at 1.62 eV; (+4/+2) at 1.74 eV; (+2/0) at 1.89 eV, though not all of that is settled.", "No charge more positive than +6 was calculated, though it may reach one, so a level may be missing, and the formation energy too high.", "An electron that might trap itself beside it wasn't sought.", "Only the nearest neighbours are listed, so longer bonds may be left out.", "An element's sites are numbered in the order in which the structure lists them.", "Every value leaves out spin–orbit coupling, which in r²SCAN narrows the host's gap by 0.03 eV (1%).", "The host was relaxed with its symmetry kept. On a coarser k-mesh that both codes took, VASP's gap with the supercell's PAW files differs from our DFT code's in HSE06 by −0.027 eV (−0.5%), and in DD-RSH-CAM by −0.045 eV (−0.7%). The conduction-band bottom is set by our DFT code's gap, so depths below it from VASP's cells would change by as much against VASP's own.", "DD-RSH-CAM's share of exact exchange comes from the electronic permittivity in r²SCAN, and wasn't made self-consistent. Fitted to the screening in the random-phase approximation on r²SCAN's bands, its inverse range is 1.51 Å⁻¹.", "The search can still miss a lower structure. In 91 settled defects of a random sample, twelve further random starting structures at each charge that they held lowered the least energy at some Fermi level by over 0.1 eV in 11, in r²SCAN's first supercell. The median of those falls was 0.4 eV (17% of the gap), and the largest 1.9 eV. Counting unstable charges too, 27 of 424 states fell by over 0.1 eV. This record's values include no such further random structures.", "To scale any error here, 0.1 eV is 1.8% of this crystal's gap in HSE06. The tests and other runs of ours that the methods' notes cite mostly used earlier builds of the programs."], "on r²SCAN": ["Aligned by the mean electrostatic potential, HSE06's valence-band top lies 0.73 eV below r²SCAN's, and its conduction-band bottom 0.41 eV above r²SCAN's, whose gap is 4.57 eV with the supercell's settings. Unless it is said below, a deep level stays put while those edges move, so its depth changes by that edge's shift.", "With r²SCAN, VASP also relaxed the states that are stable or nearly so in a larger supercell, of 192 atoms whose images lie 14.3 Å apart, and corrected them likewise. That changed their energies by +0.67 eV at +6, +0.31 eV at +5, +0.25 eV at +4, +0.02 eV at +3, −0.06 eV at +2, +0.01 eV at +1 and +0.02 eV at 0. The results include those changes, while the structures and the relaxation that follows a capture are the first cell's. Any other charge takes the change of the nearest one that was repeated. Counting from the valence-band top, the first cell alone gave (+6/+2) at 1.60 eV; (+2/0) at 1.80 eV. A still larger cell might move (+6/+2) by up to as much again, either way.", "The level (+6/+2) takes more than one electron at once (negative U), and there the charge +5 lies 1.64 eV higher, +4 lies 0.18 eV higher and +3 lies 0.74 eV higher. The level (+2/0) takes more than one electron at once (negative U), and there the charge +1 lies 0.31 eV higher.", "At a charge of 0, it has 2 Zr at 2.36 to 2.51 Å, 1 Hf at 2.41 Å and 5 O at 2.60 to 2.82 Å, where O had 2 Zr at 2.04 to 2.15 Å, 1 Hf at 2.14 Å and 5 O at 2.53 to 2.99 Å, and lies 0.4 Å off the site. At a charge of +2, it has 1 O at 1.71 Å, where O had 2 Zr at 2.04 to 2.15 Å and 1 Hf at 2.14 Å (of which 1 Hf is now 2.44 Å away and 2 Zr are now 2.41 to 2.54 Å away), and lies 0.3 Å off the site, and one O atom has moved 0.8 Å towards the defect's site.", "At a charge of +4 it or the atoms near it can rearrange, but the best such structure that was found misses being stable by 0.18 eV where it comes nearest: it has 2 O at 1.59 to 1.62 Å, where O had 2 Zr at 2.04 to 2.15 Å and 1 Hf at 2.14 Å (of which 1 Hf is now 2.37 Å away and 2 Zr are now 2.53 to 3.52 Å away), and lies 1.2 Å off the site, and one Hf atom has moved 0.7 Å away from the defect's site.", "These energies put the crystal 19 meV per atom above its competing phases of other formulas, which is within the functional's error, so it is taken as level with them, which narrows the chemical potentials' range or fixes them.", "At a charge of +2 the defect can capture an electron from the conduction-band bottom, which frees 3.55 eV. The atoms then move, by 6.8 amu^½ Å in mass-weighted distance, and give 2.60 eV to phonons, so the emission peaks at 0.96 eV. Of that relaxation, 0.30 eV is the correction for the cell's size, mostly for the ions' polarisation beyond it. The motion and its forces are only those within the cell. By the forces that set off that motion, the phonons' mean energy is 42 meV, and so the Huang–Rhys factor is 62. That makes the band 0.78 eV wide at half its height in the cold, and 0.95 eV at 300 K. The two states' parabolas cross 0.09 eV up, which is the classical barrier to capture without light. Any error in HSE06's gap passes into these energies. This capture is at the level (+2/+1), 2.15 eV above the valence-band top and 3.55 eV below the conduction-band bottom. That isn't among the levels above, since the state at a charge of +1 misses being stable by 0.31 eV where it comes nearest. In that state, with one unpaired electron and 66% of the atoms' spin on one S and one O, it has 2 Zr at 2.36 to 2.52 Å, 5 O at 2.50 to 2.83 Å and 1 Hf at 2.52 Å, where O had 2 Zr at 2.04 to 2.15 Å, 1 Hf at 2.14 Å and 4 O at 2.53 to 2.99 Å, and lies 0.4 Å off the site. Stiff modes rule the phonons' mean energy, so the Huang–Rhys factor is a lower bound. The electron is taken from its band's edge, though by this method it first traps itself in this crystal, by 0.38 eV, which would lower the zero-phonon line by as much. In our tests of an earlier version of this method in GaN, emission peaks were 0.15 to 0.9 eV too low, or 4 to 26% of its gap.", "At a charge of +6 the correction for the cell's size is 2.9 eV. It takes the charge as a point, and hasn't been tested here at so high a charge, so what rests on that state is less sure than usual.", "These further numbers aren't settled. A state at a charge of −1 isn't counted, since a carrier is too loosely held for this method to be trusted on its energy. If it is counted, then by r²SCAN's own states, at +6, +5, +4, +3, +2, +1, 0, −1 and −2, (0/−1) lies 0.13 eV below the conduction-band bottom. A carrier in a wide orbital is counted from its band edge there, and moves with it from r²SCAN to HSE06. The energy of so spread an electron depends on the cell. At its one k-point, the perfect crystal's lowest empty level lies 0.03 eV above the conduction-band bottom.", "With the Fermi level at the valence-band top, the formation energy is −4.01 eV at a charge of +5. By these runs that charge is never stable.", "O₂ is taken as no richer than at 1000 K and 1 bar, and all else is at 0 K. With the Fermi level less than 1.18 eV above the valence-band top its energy is below zero, so it would form until it had pushed the Fermi level back.", "The size correction reaches 2.9 eV in the first supercell, so the energy at a charge of +6 and +4 is less sure. HSE06 often makes so wide a gap too narrow, by a few tenths of an eV or, in the widest, by over 2 eV, so levels may lie further from one edge or both than is given, and one just inside the true gap may be missed. The edges' error also passes into the formation energies of charged states, and of those with a shallow or localised carrier.", "The chemical potentials rest on energies at 0 K in r²SCAN, by our DFT code, of the elements, the host and any competing phases, each relaxed within its symmetry and searched for lower magnetic states in small cells. Those phases were picked from lists of known and predicted crystals by earlier calculations and learned potentials' estimates, so one may have been missed. Unmeasured cells that seem to be only the host with a little of the guest weren't counted.", "The formation energy depends only on the difference between the two chemical potentials, and other pairs may give the same."], "on HSE06": ["Our DFT code then relaxed the perfect cell and nine of the defect's structures in HSE06, on the same lattice. The perfect cell's atoms moved by up to 0.02 Å, which gained 0.13 eV, and the defect's structures were given the same moves beforehand. The valence-band top and the gap of 5.74 eV are HSE06's by our DFT code for the crystal's own cell, whose atoms were relaxed likewise, but on a k-mesh and with its symmetry kept. That widened the gap by 0.03 eV.", "At each structure's end our DFT code searched for a lower electronic state, with the net spin free. The atoms were held in that search, so it can miss a state that is lower only once they have moved. For the states that count it found none more than 0.03 eV lower.", "With r²SCAN, VASP also relaxed the states that are stable or nearly so in a larger supercell, of 192 atoms whose images lie 14.3 Å apart, and corrected them likewise. That changed their energies by +0.67 eV at +6, +0.31 eV at +5, +0.25 eV at +4, +0.02 eV at +3, −0.06 eV at +2, +0.01 eV at +1 and +0.02 eV at 0. HSE06 wasn't run in that cell, and its energies at those charges are given the same changes. A still larger cell might move a level by up to as much again, either way. Any other charge takes the change of the nearest one that was repeated.", "It takes more than one electron at once (negative U), and there the charge +5 lies 1.71 eV higher, +4 lies 0.30 eV higher and +3 lies 0.95 eV higher. (+2/0) lies 1.96 eV above the valence-band top and 3.78 eV below the conduction-band bottom. It takes more than one electron at once (negative U), and there the charge +1 lies 0.50 eV higher. (0/−1) lies 5.35 eV above the valence-band top and 0.38 eV below the conduction-band bottom. (−1/−2) lies 5.43 eV above the valence-band top and 0.31 eV below the conduction-band bottom.", "Counting from the valence-band top, the study from r²SCAN's energies, in HSE06's gap of 5.71 eV on r²SCAN's structure, has (+6/+2) at 1.42 eV; (+2/0) at 1.84 eV.", "At a charge of 0, it has 2 Zr at 2.38 to 2.50 Å, 1 Hf at 2.39 Å and 5 O at 2.59 to 2.83 Å, where O had 2 Zr at 2.03 to 2.15 Å, 1 Hf at 2.15 Å and 5 O at 2.53 to 2.98 Å, and lies 0.4 Å off the site. At a charge of −1, with one unpaired electron and 48% of the atoms' spin on one Zr, it has 2 Zr at 2.35 to 2.49 Å, 1 Hf at 2.40 Å and 5 O at 2.62 to 2.86 Å, where O had 2 Zr at 2.03 to 2.15 Å, 1 Hf at 2.15 Å and 5 O at 2.53 to 2.98 Å, and lies 0.4 Å off the site. At a charge of +2, it has 1 O at 1.67 Å, where O had 2 Zr at 2.03 to 2.15 Å and 1 Hf at 2.15 Å (of which 1 Hf is now 2.44 Å away and 2 Zr are now 2.41 to 2.54 Å away), and lies 0.3 Å off the site, and one O atom has moved 0.8 Å towards the defect's site. At a charge of −2, it has 2 Zr at 2.38 to 2.48 Å, 1 Hf at 2.40 Å and 4 O at 2.65 to 2.82 Å, where O had 2 Zr at 2.03 to 2.15 Å, 1 Hf at 2.15 Å and 4 O at 2.53 to 2.82 Å, and lies 0.3 Å off the site.", "At a charge of +4 it can rearrange, but the best such structure that was found misses being stable by 0.30 eV where it comes nearest: it has 2 O at 1.57 to 1.59 Å, where O had 2 Zr at 2.03 to 2.15 Å and 1 Hf at 2.15 Å (of which 1 Hf is now 2.38 Å away and 2 Zr are now 2.51 to 3.54 Å away), and lies 1.2 Å off the site, and one Hf atom has moved 0.7 Å away from the defect's site.", "The defect's own relaxation in HSE06 gained 0.05 eV at +6, 0.08 eV at +5, 0.05 eV at +4, 0.02 eV at +3, 0.03 eV at +2, 0.02 eV at +1, 0.01 eV at 0, 0.03 eV at −1 and 0.27 eV at −2.", "At a charge of −1 the defect can capture a hole from the valence-band top, which frees 5.35 eV. The atoms then move, by 1.4 amu^½ Å in mass-weighted distance, and give 0.69 eV to phonons, so the emission peaks at 4.66 eV. Of that relaxation, 0.27 eV is the correction for the cell's size, mostly for the ions' polarisation beyond it. The motion and its forces are only those within the cell. By the forces that set off that motion, the phonons' mean energy is 69 meV, and so the Huang–Rhys factor is 9.9. That makes the band 0.51 eV wide at half its height in the cold, and 0.55 eV at 300 K. The two states' parabolas cross 7.9 eV up, which is the classical barrier to capture without light. Any error in HSE06's gap passes into these energies. Stiff modes rule the phonons' mean energy, so the Huang–Rhys factor is a lower bound. This hybrid's light, as it's calculated here, wasn't checked against measurement.", "At a charge of +6 the correction for the cell's size is 2.0 eV. It takes the charge as a point, and hasn't been tested here at so high a charge, so what rests on that state is less sure than usual.", "The charge −1 is stable by only 0.04 eV, which is within this method's error, so it may not be stable at all. The study in r²SCAN doesn't count a charge of −1 or −2, since a carrier is too loosely held there. By that study one electron traps itself in the perfect crystal, and gains 0.38 eV. So the last electron may belong or pass to the host, and those charges may not be stable. HSE06 often makes so wide a gap too narrow, by a few tenths of an eV or, in the widest, by over 2 eV, so levels may lie further from one edge or both than is given, and one just inside the true gap may be missed."], "on DD-RSH-CAM": ["Our DFT code then relaxed the perfect cell and nine of the defect's structures in DD-RSH-CAM, on the same lattice. The perfect cell's atoms moved by up to 0.06 Å, which gained 0.25 eV, and the defect's structures were given the same moves beforehand. The valence-band top and the gap of 6.72 eV are DD-RSH-CAM's by our DFT code for the crystal's own cell, whose atoms were relaxed likewise, but on a k-mesh and with its symmetry kept. That widened the gap by 0.06 eV. DD-RSH-CAM's share of exact exchange falls from 100% at short range to 20% at long range, which is the inverse of the crystal's electronic permittivity, and is half way between at 0.3 Å. Where a band edge is made of d levels whose shell isn't full, DD-RSH-CAM's gap can be far too wide: by 1 to 3 eV in the monoxides from MnO to NiO (Liu et al., 2020, J. Phys.: Condens. Matter 32, 015502). In our tests it is 0.7 eV too wide in TiO₂, whose shell is empty, and in LiCoO₂, whose cobalt has no moment, it is 6.5 eV where HSE06 gives 4.2.", "At each structure's end our DFT code searched for a lower electronic state, with the net spin free. The atoms were held in that search, so it can miss a state that is lower only once they have moved. For the states that count it found none more than 0.03 eV lower.", "With r²SCAN, VASP also relaxed the states that are stable or nearly so in a larger supercell, of 192 atoms whose images lie 14.3 Å apart, and corrected them likewise. That changed their energies by +0.67 eV at +6, +0.31 eV at +5, +0.25 eV at +4, +0.02 eV at +3, −0.06 eV at +2, +0.01 eV at +1 and +0.02 eV at 0. DD-RSH-CAM wasn't run in that cell, and its energies at those charges are given the same changes. A still larger cell might move a level by up to as much again, either way. Any other charge takes the change of the nearest one that was repeated.", "As the Fermi level rises through the gap, the defect's charge goes from +6 to +2, then 0, then −1, then −2. (+6/+2) lies 2.27 eV above the valence-band top and 4.45 eV below the conduction-band bottom. It takes more than one electron at once (negative U), and there the charge +5 lies 1.80 eV higher, +4 lies 0.42 eV higher and +3 lies 1.08 eV higher. (+2/0) lies 2.63 eV above the valence-band top and 4.09 eV below the conduction-band bottom. It takes more than one electron at once (negative U), and there the charge +1 lies 0.56 eV higher. (0/−1) lies 6.03 eV above the valence-band top and 0.69 eV below the conduction-band bottom. (−1/−2) lies 6.07 eV above the valence-band top and 0.65 eV below the conduction-band bottom.", "Counting from the valence-band top, the study from r²SCAN's energies, in HSE06's gap of 5.7 eV, has (+6/+2) at 1.42 eV; (+2/0) at 1.84 eV. That puts (+6/+2) 4.29 eV and (+2/0) 3.87 eV below HSE06's conduction-band bottom.", "At a charge of 0, it has 2 Zr at 2.36 to 2.49 Å, 1 Hf at 2.41 Å and 5 O at 2.60 to 2.83 Å, where O had 2 Zr at 2.03 to 2.13 Å, 1 Hf at 2.16 Å and 5 O at 2.53 to 2.99 Å, and lies 0.4 Å off the site. At a charge of −1, with one unpaired electron and 51% of the atoms' spin on one Zr, it has 2 Zr at 2.36 to 2.47 Å, 1 Hf at 2.41 Å and 5 O at 2.61 to 2.87 Å, where O had 2 Zr at 2.03 to 2.13 Å, 1 Hf at 2.16 Å and 5 O at 2.53 to 2.99 Å, and lies 0.4 Å off the site. At a charge of +2, it has 1 O at 1.66 Å, where O had 2 Zr at 2.03 to 2.13 Å and 1 Hf at 2.16 Å (of which 1 Hf is now 2.46 Å away and 2 Zr are now 2.43 to 2.53 Å away), and lies 0.3 Å off the site, and one O atom has moved 0.9 Å towards the defect's site. At a charge of −2, it has 2 Zr at 2.37 to 2.47 Å, 1 Hf at 2.40 Å and 4 O at 2.66 to 2.85 Å, where O had 2 Zr at 2.03 to 2.13 Å, 1 Hf at 2.16 Å and 4 O at 2.53 to 2.84 Å, and lies 0.3 Å off the site.", "At a charge of +4 it can rearrange, but the best such structure that was found misses being stable by 0.42 eV where it comes nearest: it has 2 O at 1.57 Å, where O had 2 Zr at 2.03 to 2.13 Å and 1 Hf at 2.16 Å (of which 1 Hf is now 2.38 Å away and 2 Zr are now 2.52 to 3.53 Å away), and lies 1.2 Å off the site, and one Hf atom has moved 0.7 Å away from the defect's site.", "The defect's own relaxation in DD-RSH-CAM gained 0.21 eV at +6, 0.24 eV at +5, 0.13 eV at +4, 0.08 eV at +3, 0.08 eV at +2, 0.05 eV at +1, 0.04 eV at 0, 0.07 eV at −1 and 0.42 eV at −2.", "At a charge of −1 the defect can capture a hole from the valence-band top, which frees 6.03 eV. The atoms then move, by 1.4 amu^½ Å in mass-weighted distance, and give 0.70 eV to phonons, so the emission peaks at 5.34 eV. Of that relaxation, 0.27 eV is the correction for the cell's size, mostly for the ions' polarisation beyond it. The motion and its forces are only those within the cell. By the forces that set off that motion, the phonons' mean energy is 70 meV, and so the Huang–Rhys factor is 9.9. That makes the band 0.52 eV wide at half its height in the cold, and 0.56 eV at 300 K. The two states' parabolas cross 10.2 eV up, which is the classical barrier to capture without light. Any error in DD-RSH-CAM's gap passes into these energies. Stiff modes rule the phonons' mean energy, so the Huang–Rhys factor is a lower bound. This hybrid's light, as it's calculated here, wasn't checked against measurement.", "At a charge of +6 the correction for the cell's size is 2.0 eV. It takes the charge as a point, and hasn't been tested here at so high a charge, so what rests on that state is less sure than usual.", "The charge −1 is stable by only 0.02 eV, which is within this method's error, so it may not be stable at all. The study in r²SCAN doesn't count a charge of −1 or −2, since a carrier is too loosely held there. By that study one electron traps itself in the perfect crystal, and gains 0.38 eV. So the last electron may belong or pass to the host, and those charges may not be stable."]}, "run_times": ["HSE06 single point, with a search for lower states, in our DFT code, 2 runs (96 atoms): 361 to 774 s each on 8 vCPUs (AMD EPYC).", "HSE06 relaxation, with a search for lower states, in our DFT code, 10 runs (96 atoms): 505 to 3,863 s each on 8 vCPUs (AMD EPYC, Intel Xeon).", "HSE06 band edges of the host in our DFT code (12 atoms): 17 s on 16 vCPUs (AMD EPYC).", "HSE06 relaxation of the host's own cell in our DFT code (12 atoms): 60 s on 8 vCPUs (Intel Xeon).", "HSE06 band edges of the host in our DFT code (12 atoms): 54 s on 8 vCPUs (Intel Xeon).", "DD-RSH-CAM single point, with a search for lower states, in our DFT code, 2 runs (96 atoms): 824 to 1,252 s each on 8 vCPUs (AMD EPYC, Intel Xeon).", "DD-RSH-CAM relaxation, with a search for lower states, in our DFT code, 10 runs (96 atoms): 1,147 to 12,895 s each on 8 vCPUs (AMD EPYC, Intel Xeon).", "DD-RSH-CAM band edges of the host in our DFT code (12 atoms): 31 s on 16 vCPUs (AMD EPYC).", "DD-RSH-CAM relaxation of the host's own cell in our DFT code (12 atoms): 119 s on 8 vCPUs (AMD EPYC).", "DD-RSH-CAM band edges of the host in our DFT code (12 atoms): 67 s on 8 vCPUs (AMD EPYC).", "HSE06 single point of a reference in our DFT code, 2 runs (2 to 32 atoms): 10 to 114 s each on 8 vCPUs (AMD EPYC).", "r²SCAN single point, with a search for lower states, in our DFT code, 4 runs (96 atoms): 56 to 87 s each on 8 vCPUs (AMD EPYC).", "r²SCAN single point of a reference in our DFT code, 2 runs (2 to 32 atoms): 9 to 12 s each on 8 vCPUs (AMD EPYC).", "G₀W₀ of the host in our DFT code (12 atoms): 27 s on 16 vCPUs (AMD EPYC).", "G₀W₀ of a doped supercell in our DFT code, 2 runs (96 atoms): 91 to 158 s each on 16 vCPUs (Intel Xeon)."]}